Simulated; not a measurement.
{"series": "Ions by the loss of Cl from MoCl3(NCMe)ₙ, in the gas", "what_changes": "the number of NCMe ligands, n", "about": "These values are gathered from the members' own records, and the series may have further members that aren't given here. A pair of members is compared in the methods that have both. The methods disagree on it if two put it in opposite orders, each by more than any stated margin, and it's otherwise too close to tell if one is within that margin. Signs are counted likewise. A percentage is null where the mean size is within the margin. Agreement between methods doesn't show that they're right.", "quantities": [{"quantity": "the threshold at 0 K of dissociative attachment, with the electron on what is lost, in eV", "methods_and_checks": ["A threshold is the least energy that an electron has to bring for the parts at rest, with no barrier or resonance calculated, and a negative one means that the step gives out energy. Single points in PySCF, in a triple-zeta basis with diffuse functions (quadruple zeta for CCSD(T)), on ωB97X-D3(BJ) structures, with a shared spin–orbit shift and, unless the value is vertical, zero-point energy. A member may never have been made. Each ion has the lowest form that any start reached. Other isomers weren't searched for, and may lie lower. Thresholds of attachment aren't checked against measurements."], "members": [{"member": "e⁻ + MoCl3 → MoCl2 + Cl⁻", "ωB97M-V": 0.35, "PBE0-D3(BJ)": 0.43, "r²SCAN-D4": 0.47, "B2GP-PLYP-D3(BJ)": 0.48, "CCSD(T)": 0.41}, {"member": "e⁻ + MoCl3(NCMe) → MoCl2(NCMe) + Cl⁻", "note": "MoCl3(NCMe) has 1 further Mo–C contact at a bonding distance (1.99 Å). MoCl2(NCMe) has 1 further Mo–C contact at a bonding distance (1.98 Å). The methods disagree on the spin of MoCl3(NCMe): the quartet is lower in ωB97M-V, by up to 0.03 eV. The relaxed MoCl3(NCMe) is taken as the doublet in every method.", "ωB97M-V": -0.51, "PBE0-D3(BJ)": -0.38, "r²SCAN-D4": -0.26, "B2GP-PLYP-D3(BJ)": -0.29, "CCSD(T)": -0.41}, {"member": "e⁻ + MoCl3(NCMe)2 → MoCl2(NCMe)2 + Cl⁻", "note": "MoCl2(NCMe)2 has 1 further Mo–C contact at a bonding distance (1.94 Å). The methods disagree on the spin of MoCl2(NCMe)2: the quintet is lower in ωB97M-V, by up to 0.07 eV. The relaxed MoCl2(NCMe)2 is taken as the singlet in every method.", "ωB97M-V": -0.09, "PBE0-D3(BJ)": -0.15, "r²SCAN-D4": -0.2, "B2GP-PLYP-D3(BJ)": -0.23}], "agreement": {"margin": 0.05, "all methods": {"on_each_member's_sign": {"agree": 3, "disagree": 0}, "on_each_pair's_order": {"agree": 3, "disagree": 0}}, "PBE0-D3(BJ) against ωB97M-V": {"on_each_member's_sign": {"agree": 3, "disagree": 0}, "on_each_pair's_order": {"agree": 3, "disagree": 0}, "mean_difference": 0.05, "mean_absolute_difference_as_percent_of_the_mean_size": 28.4, "mean_absolute_difference_in_changes_between_members_as_percent_of_their_mean_size": 22.1}, "r²SCAN-D4 against ωB97M-V": {"on_each_member's_sign": {"agree": 3, "disagree": 0}, "on_each_pair's_order": {"agree": 3, "disagree": 0}, "mean_difference": 0.0867, "mean_absolute_difference_as_percent_of_the_mean_size": 50.5, "mean_absolute_difference_in_changes_between_members_as_percent_of_their_mean_size": 41.9}, "B2GP-PLYP-D3(BJ) against ωB97M-V": {"on_each_member's_sign": {"agree": 3, "disagree": 0}, "on_each_pair's_order": {"agree": 3, "disagree": 0}, "mean_difference": 0.07, "mean_absolute_difference_as_percent_of_the_mean_size": 51.6, "mean_absolute_difference_in_changes_between_members_as_percent_of_their_mean_size": 41.9}, "CCSD(T) against ωB97M-V": {"on_each_member's_sign": {"agree": 2, "disagree": 0}, "on_each_pair's_order": {"agree": 1, "disagree": 0}, "mean_difference": 0.08, "mean_absolute_difference_as_percent_of_the_mean_size": 18.6, "mean_absolute_difference_in_changes_between_members_as_percent_of_their_mean_size": 4.7}}}, {"quantity": "the threshold at 0 K of dissociative ionisation, in eV", "methods_and_checks": ["A threshold is the least energy that an electron has to bring for the parts at rest, with no barrier or resonance calculated, and a negative one means that the step gives out energy. Single points in PySCF, in a triple-zeta basis with diffuse functions (quadruple zeta for CCSD(T)), on ωB97X-D3(BJ) structures, with a shared spin–orbit shift and, unless the value is vertical, zero-point energy. A member may never have been made. Each ion has the lowest form that any start reached. Other isomers weren't searched for, and may lie lower. The check that follows covers only the members that are marked as within it. On 16 measured thresholds of dissociative ionisation (of halomethanes, three hydrides and three carbonyls), ωB97M-V is off by a mean of 0.25 eV (2.1%), which passes the limit of 3% that was set beforehand, as do its trends."], "members": [{"member": "e⁻ + MoCl3 → MoCl2⁺ + Cl + 2 e⁻", "ωB97M-V": 12.62, "PBE0-D3(BJ)": 12.59, "r²SCAN-D4": 12.57, "B2GP-PLYP-D3(BJ)": 12.55, "CCSD(T)": 12.55}, {"member": "e⁻ + MoCl3(NCMe) → MoCl2(NCMe)⁺ (rearranged) + Cl + 2 e⁻", "note": "MoCl3(NCMe) has 1 further Mo–C contact at a bonding distance (1.99 Å). MoCl2(NCMe)⁺ has 1 stretched or broken Mo–C bond (3.23 Å). So this value isn't comparable with an intact ion's. The methods disagree on the spin of MoCl3(NCMe): the quartet is lower in ωB97M-V, by up to 0.03 eV. The relaxed MoCl3(NCMe) is taken as the doublet in every method. CCSD(T) is unsure, since its triples move it by 0.63 eV for this value.", "ωB97M-V": 10.47, "PBE0-D3(BJ)": 10.63, "r²SCAN-D4": 10.85, "B2GP-PLYP-D3(BJ)": 10.76, "CCSD(T)": 10.68}, {"member": "e⁻ + MoCl3(NCMe)2 → MoCl2(NCMe)2⁺ (rearranged) + Cl + 2 e⁻", "note": "MoCl2(NCMe)2⁺ has 1 stretched or broken Mo–C bond (3.27 Å). So this value isn't comparable with an intact ion's.", "ωB97M-V": 9.61, "PBE0-D3(BJ)": 9.54, "r²SCAN-D4": 9.59, "B2GP-PLYP-D3(BJ)": 9.59}], "agreement": {"margin": 0.05, "all methods": {"on_each_member's_sign": {"agree": 3, "disagree": 0}, "on_each_pair's_order": {"agree": 3, "disagree": 0}}, "PBE0-D3(BJ) against ωB97M-V": {"on_each_member's_sign": {"agree": 3, "disagree": 0}, "on_each_pair's_order": {"agree": 3, "disagree": 0}, "mean_difference": 0.02, "mean_absolute_difference_as_percent_of_the_mean_size": 0.8, "mean_absolute_difference_in_changes_between_members_as_percent_of_their_mean_size": 7.6}, "r²SCAN-D4 against ωB97M-V": {"on_each_member's_sign": {"agree": 3, "disagree": 0}, "on_each_pair's_order": {"agree": 3, "disagree": 0}, "mean_difference": 0.103, "mean_absolute_difference_as_percent_of_the_mean_size": 1.4, "mean_absolute_difference_in_changes_between_members_as_percent_of_their_mean_size": 14.3}, "B2GP-PLYP-D3(BJ) against ωB97M-V": {"on_each_member's_sign": {"agree": 3, "disagree": 0}, "on_each_pair's_order": {"agree": 3, "disagree": 0}, "mean_difference": 0.0667, "mean_absolute_difference_as_percent_of_the_mean_size": 1.2, "mean_absolute_difference_in_changes_between_members_as_percent_of_their_mean_size": 12.0}, "CCSD(T) against ωB97M-V": {"on_each_member's_sign": {"agree": 2, "disagree": 0}, "on_each_pair's_order": {"agree": 1, "disagree": 0}, "mean_difference": 0.07, "mean_absolute_difference_as_percent_of_the_mean_size": 1.2, "mean_absolute_difference_in_changes_between_members_as_percent_of_their_mean_size": 13.0}}}, {"quantity": "the threshold at 0 K of dissociative attachment, with the electron on what remains, in eV", "methods_and_checks": ["A threshold is the least energy that an electron has to bring for the parts at rest, with no barrier or resonance calculated, and a negative one means that the step gives out energy. Single points in PySCF, in a triple-zeta basis with diffuse functions (quadruple zeta for CCSD(T)), on ωB97X-D3(BJ) structures, with a shared spin–orbit shift and, unless the value is vertical, zero-point energy. A member may never have been made. Each ion has the lowest form that any start reached. Other isomers weren't searched for, and may lie lower. Thresholds of attachment aren't checked against measurements."], "members": [{"member": "e⁻ + MoCl3 → MoCl2⁻ + Cl", "ωB97M-V": 1.58, "PBE0-D3(BJ)": 1.57, "r²SCAN-D4": 1.71, "B2GP-PLYP-D3(BJ)": 1.63, "CCSD(T)": 1.48}, {"member": "e⁻ + MoCl3(NCMe) → MoCl2(NCMe)⁻ (rearranged) + Cl", "note": "MoCl3(NCMe) has 1 further Mo–C contact at a bonding distance (1.99 Å). MoCl2(NCMe)⁻ has 1 stretched or broken Mo–N bond (3.24 Å), 1 stretched or broken C–C bond (3.23 Å) and 1 new Mo–C contact at a bonding distance (2.10 Å). So this value isn't comparable with an intact ion's. That form came from a start with a ligand already split, which anions with most other ligands didn't have. The methods disagree on the spin of MoCl3(NCMe): the quartet is lower in ωB97M-V, by up to 0.03 eV. The relaxed MoCl3(NCMe) is taken as the doublet in every method.", "ωB97M-V": 0.62, "PBE0-D3(BJ)": 0.98, "r²SCAN-D4": 1.1, "B2GP-PLYP-D3(BJ)": 0.97, "CCSD(T)": 0.72}, {"member": "e⁻ + MoCl3(NCMe)2 → MoCl2(NCMe)2⁻ (rearranged) + Cl", "note": "MoCl2(NCMe)2⁻ has 1 stretched or broken Mo–N bond (3.32 Å), 1 stretched or broken C–C bond (3.07 Å) and 1 new Mo–C contact at a bonding distance (2.12 Å). So this value isn't comparable with an intact ion's. That form came from a start with a ligand already split, which anions with most other ligands didn't have. ", "ωB97M-V": 1.3, "PBE0-D3(BJ)": 1.42, "r²SCAN-D4": 1.36, "B2GP-PLYP-D3(BJ)": 1.32}], "agreement": {"margin": 0.05, "all methods": {"on_each_member's_sign": {"agree": 3, "disagree": 0}, "on_each_pair's_order": {"agree": 3, "disagree": 0}}, "PBE0-D3(BJ) against ωB97M-V": {"on_each_member's_sign": {"agree": 3, "disagree": 0}, "on_each_pair's_order": {"agree": 3, "disagree": 0}, "mean_difference": 0.157, "mean_absolute_difference_as_percent_of_the_mean_size": 14.0, "mean_absolute_difference_in_changes_between_members_as_percent_of_their_mean_size": 38.5}, "r²SCAN-D4 against ωB97M-V": {"on_each_member's_sign": {"agree": 3, "disagree": 0}, "on_each_pair's_order": {"agree": 3, "disagree": 0}, "mean_difference": 0.223, "mean_absolute_difference_as_percent_of_the_mean_size": 19.1, "mean_absolute_difference_in_changes_between_members_as_percent_of_their_mean_size": 43.8}, "B2GP-PLYP-D3(BJ) against ωB97M-V": {"on_each_member's_sign": {"agree": 3, "disagree": 0}, "on_each_pair's_order": {"agree": 3, "disagree": 0}, "mean_difference": 0.14, "mean_absolute_difference_as_percent_of_the_mean_size": 12.0, "mean_absolute_difference_in_changes_between_members_as_percent_of_their_mean_size": 34.4}, "CCSD(T) against ωB97M-V": {"on_each_member's_sign": {"agree": 2, "disagree": 0}, "on_each_pair's_order": {"agree": 1, "disagree": 0}, "mean_difference": 0.0, "mean_absolute_difference_as_percent_of_the_mean_size": 9.1, "mean_absolute_difference_in_changes_between_members_as_percent_of_their_mean_size": 20.8}}}]}